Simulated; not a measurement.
{"formula": "Sr2CuPtO6", "space_group": "P2_1/c", "property": "magnetic ground state among collinear orders", "method": {"name": "r²SCAN", "program": "dft", "known_error": "On oxides and halides that come out as metals without a U in our tests, it told rightly whether a magnet has a net moment or is an antiferromagnet in 25 of 44, and gave moments to 32 of 38 that have no magnetic order. Its competing phases and elements may have used any of our builds. Put on one zero, their energies agreed within 0.13 meV per atom in nine of ten, but about one magnetic run in fifty ended in another state."}, "notes": ["The moments are spins alone, and a site's is that within a sphere whose radius is about 0.4 of its atom's shortest bond.", "A label such as O1 counts that element's sites, in the structure's order.", "The values with spin–orbit coupling rest on a further run, with no atom moved and the spins started along c. All the others leave it out.", "Without a U, r²SCAN can turn an insulating oxide or halide with moments into a metal.", "The magnetic orders were compared without spin–orbit coupling, which is strong on Pt, and can change which is lowest.", "r²SCAN can give a metal moments that are too large, or that the real one lacks, and can choose the wrong order."], "caution": "Some of these results are doubtful; see the notes after them.", "values": {"magnetic_order": "ferromagnetic", "kind_of_order_is_decided_in_this_method": true, "net_moment_μB_per_formula_unit": 3.0, "magnetisation_T": 0.29, "site_moments_μB": {"Cu": 0.84, "Pt": 0.46, "O1": 0.24, "O2": 0.24, "O3": 0.25}, "spin_polarisation_at_fermi_level_percent": -99, "whole_band_gap_of_the_insulating_spin_eV": 2.3, "with_spin_orbit": {"sizes_of_spin_moments_μB": {"Cu": 0.84, "Pt": 0.38, "O": 0.22}, "net_spin_moment_μB_per_formula_unit": 2.71}, "without_it_on_the_same_k_points": {"sizes_of_spin_moments_μB": {"Cu": 0.85, "Pt": 0.46, "O": 0.25}, "net_spin_moment_μB_per_formula_unit": 3.0}, "list_of_orders": [{"order": "parallel spins", "energy_meV_per_magnetic_atom": 0}, {"order": "spins opposed in 1/6 of the Cu–Pt pairs at 3.93 Å, none of the Cu–Cu pairs at 5.54 Å and half at 5.56 Å", "energy_meV_per_magnetic_atom": 29}, {"order": "spins opposed in 1/6 of the Cu–Pt pairs at 3.93 Å, half of the Cu–Cu pairs at 5.54 Å and 1/4 at 5.56 Å", "energy_meV_per_magnetic_atom": 30}]}, "structure": {"cell": {"a": 5.582, "b": 5.536, "c": 9.637, "beta": 125.41}, "sites": [["Sr", "4e", 0.2535, 0.0293, 0.7494], ["Cu", "2a", 0, 0, 0], ["Pt", "2d", 0.5, 0, 0.5], ["O", "4e", 0.1891, 0.0048, 0.2519], ["O", "4e", 0.2538, 0.7154, 0.0338], ["O", "4e", 0.3187, 0.2178, 0.0314]], "relaxed_in": "r²SCAN", "starting_structure": "a calculated one from the Alexandria database"}, "ground_state": {"method": "r²SCAN", "program": "dft", "energy_above_hull_meV_per_atom": 59}, "notes_on_the_results": {"notes": ["By their coarse meshes of k-points, the list's energies can be several meV off.", "The polarisation is averaged over about 0.1 eV, and is negative since it favours the minority spin.", "The pairs that O bridges at over 140° are Cu–O–Pt at 3.93 Å (159 to 160°).", "This is the lowest state found from 19 collinear starts. The list's distances and energies, per Cu or Pt atom, are from rougher runs with fewer k-points, on the structure relaxed from parallel spins. With the two compared states relaxed and with the full k-points, the best other state of short period (spins opposed in 1/3 of the Cu–Pt pairs at 3.93 Å, none of Cu–Cu at 5.54 Å and all at 5.56 Å) lies 40 meV per Cu or Pt atom higher. An order that turns over less often, as with two layers up and two down, or unevenly, as with one spin in four, lies closer to parallel spins, at +26 meV per Cu or Pt atom with the full k-points, but isn't counted as the best other state. At least one more order whose period is longer than the shortest in its direction lies closer too, and isn't counted either. The list leaves out further states, from +43 up.", "It is a half-metal, with its gap in the majority spin."]}}